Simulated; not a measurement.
{"material": "amorphous Sc₂O₃", "defect": "Zr in place of Sc", "method": "These results are calculated by density functional theory, in the hybrid HSE06 unless a key names another functional. The film is modelled by 6 periodic cells, with no surface, which were chosen from 11 for a low energy and a wide gap. First the learned potential PET-MAD-S 1.6 quenched them from the melt at about 300 K/ps, with springs to keep hot anions from pairing. r²SCAN then aged each by keeping whichever of over 100 local disturbances lowered it, and r²SCAN+rVV10 relaxed it to zero stress. Plain r²SCAN then relaxed its atoms once more. Each site is a random Sc atom of a cell. The film only relaxes about the defect, and isn't melted or annealed with it, so an impurity that was there during growth may be bonded otherwise. Our plane-wave PAW DFT code relaxed each charge at fixed volume and spin, first in r²SCAN (500 eV) from distorted starts and from the neighbouring charges' structures, and then in HSE06 (450 eV) from the best of those, at Γ. Spin–orbit coupling and zero-point motion are left out. Charged cells have Kumagai and Oba's correction, and vertical levels that of Gake et al., both in our own code, with the film's dielectric constants from perturbation theory in r²SCAN, at Γ in one to three of its cells.", "known_error": "In our tests, mostly on vacancies, H and main-group guests in oxides and nitrides, a site's thermodynamic level in HSE06 moved by 0.05 eV in VASP at the same structures (root mean square), by 0.2 in a cell four times as large, and by 0.2 with 60% more starts, which moved a mean of six sites by 0.1. Most hardly moved, and a few by 1 eV or more. Those starts moved HSE06's vertical levels by 0.4 eV, and formation energies in both HSE06 and r²SCAN by 0.2, apart from two sites in Si₃N₄. Where we compared them, HSE06's gaps of such cells lay from about 1.5 eV under measured ones (SiO₂ and AlN) to about 1 over (Nb₂O₅), so whether a level near an edge is in a real film's gap isn't settled.", "check_against_measurements": "In HSE06, eleven vertical levels in amorphous oxides were 0.9 eV from measured absorption, photoemission and detrapping energies (root mean square), which misses our bar of 0.6, though an absorption also has the attraction that these leave out. The error in a change was 1.2 eV, against 2.1 for predicting none. HSE06's thermodynamic levels in two silicate glasses failed against redox potentials in melts: under 80% of pairs were in order, and changes were worse than predicting none. A melt compensates each charge and these cells don't, and the errors follow the defect's charge, by about 1 eV for each unit.", "definitions": "A level is the Fermi level at which two relaxed charges are equal in energy, whatever barrier lies between them. A vertical level keeps the atoms of its first charge, and has no attraction between electron and hole. Each method's edges are its own highest filled and lowest empty levels of the same cell with nothing added. They can be tail states, and they and the film's own traps can lie on the miscoordinated atoms that a fast quench leaves. U is the level at which a charge gains an electron less that at which it loses one. It is given only at sites where every carrier is on or beside the defect, and the spin on the Zr changes in both steps with no bond between anions made or broken, so its mean needn't be the difference of the mean levels. A carrier counts as spread if under about half of it lies in a sphere of 15 atoms' volume. So small a cell can't hold a shallow, hydrogen-like state. A state with no unpaired electron is spin-restricted. Each method has its own state of each charge, which is the lowest that it found, except that one with a spread carrier has to be 0.7 eV lower to count, and one with a carrier trapped elsewhere 0.5 eV. Charges that weren't tried can be lower, as the film itself can trap further carriers. A bond is any contact within 0.45 Å of the covalent radii's sum that no third atom bridges at over 80°. Formation energies have the Fermi level at the method's own valence edge, and exchange atoms with ω-Zr and hcp Sc. They leave out what the glass itself gained, where undoing the defect shows a gain. If the Zr held all the change, its formal valence would be the charge plus 3. An atom's spin or share is that in its Voronoi cell.", "charges_tried": ["+1", "0", "−1"], "site": "5 of 6", "place_angstrom": [7.39, 1.07, 10.39], "bonds_of_the_Sc_that_was_there_in_r2scan": "O at 2.05, O at 2.05, O at 2.07, O at 2.12, O at 2.22 Å", "the_host_cells_atoms_by_number_of_bonds_in_r2scan": {"O": {"3": 8, "4": 53, "5": 2}, "Sc": {"5": 11, "6": 26, "7": 5}}, "structure_before_relaxing_made_from_the_r2scan_host": {"lattice_angstrom": [[10.518, -0.123, 0.108], [-0.118, 10.982, 0.083], [0.105, 0.084, 10.846]], "positions_angstrom": {"O1": [6.5, -0.03, 3.46], "O2": [6.84, 2.67, 5.05], "O3": [3.23, 4.29, 2.77], "O4": [3.95, -0.95, 3.33], "O5": [5.04, 7.86, 0.3], "O6": [5.99, 0.11, 6.39], "O7": [1.18, 1.28, 5.27], "O8": [9.23, 2.09, 10.16], "O9": [8.89, 8.97, 6.63], "O10": [5.4, 5.91, -1.46], "O11": [10.9, 10.58, 10.19], "O12": [6.25, -0.32, 0.74], "O13": [9.0, -0.37, 1.39], "O14": [6.27, 8.39, 5.98], "O15": [8.16, 3.49, 7.5], "O16": [5.26, 9.25, 8.31], "O17": [3.16, 1.71, 8.37], "O18": [5.86, 2.42, 2.44], "O19": [6.55, 3.13, 10.33], "O20": [8.63, 0.66, 7.03], "O21": [10.67, 5.75, 2.15], "O22": [0.53, 10.8, 7.45], "O23": [5.48, 3.18, 7.77], "O24": [0.5, 2.74, 8.07], "O25": [7.52, 6.22, 3.82], "O26": [0.6, 2.98, 2.21], "O27": [2.74, 4.35, 7.74], "O28": [1.46, 2.12, 10.8], "O29": [7.48, 7.95, 8.78], "O30": [11.72, 0.1, 1.99], "O31": [9.42, 0.78, 4.06], "O32": [5.35, 4.83, 4.64], "O33": [3.49, 9.95, 0.95], "O34": [5.79, 8.33, 3.07], "O35": [3.35, 1.62, 3.09], "O36": [3.02, 10.1, 9.26], "O37": [5.55, 5.5, 1.45], "O38": [8.7, 8.67, 3.5], "O39": [9.23, 3.96, 4.58], "O40": [8.34, 5.58, 9.3], "O41": [8.46, 2.61, 1.83], "O42": [0.13, 5.57, 7.64], "O43": [3.38, 10.1, 5.92], "O44": [1.27, 3.91, 5.24], "O45": [11.55, 6.57, 4.77], "O46": [8.19, 5.34, 1.13], "O47": [3.52, 7.18, 3.81], "O48": [-0.1, 8.02, 9.47], "O49": [8.73, 6.26, 6.18], "O50": [6.28, 5.56, 6.9], "O51": [2.6, 6.85, 1.38], "O52": [7.87, 8.06, 0.92], "O53": [2.52, 6.78, 9.68], "O54": [5.7, 11.73, 9.17], "O55": [8.25, 10.55, 9.48], "O56": [1.39, 8.05, 7.1], "O57": [3.48, 4.03, 10.62], "O58": [3.83, 2.79, 5.69], "O59": [3.76, 6.68, 6.73], "O60": [0.93, 9.63, 4.45], "O61": [-0.04, 8.36, 1.3], "O62": [3.76, 12.43, 0.53], "O63": [0.44, 4.79, 10.35], "Sc64": [4.93, 9.73, 10.27], "Sc65": [2.27, 8.16, 5.33], "Sc66": [4.77, 0.51, 2.03], "Sc67": [1.0, 6.9, 11.03], "Sc68": [4.08, 6.03, 10.86], "Sc69": [-0.15, 9.83, 2.69], "Sc70": [2.46, 0.13, 4.19], "Sc71": [1.27, 9.39, 8.56], "Sc72": [10.0, 0.84, 8.66], "Sc73": [1.88, 3.52, 9.44], "Sc74": [7.03, 6.83, 10.56], "Sc75": [2.06, 2.59, 6.62], "Sc76": [2.07, 5.88, 3.12], "Sc77": [4.53, 3.13, 3.89], "Sc78": [4.14, 10.96, 7.67], "Sc79": [3.9, 8.4, 2.1], "Sc80": [8.91, 6.89, 2.31], "Sc81": [9.2, 7.08, 8.05], "Sc82": [5.51, 6.31, 3.33], "Sc83": [9.27, 9.21, -0.13], "Sc84": [2.1, 6.3, 7.84], "Sc85": [7.44, 4.71, 5.33], "Sc86": [7.19, 9.55, 2.24], "Sc87": [6.74, 4.52, 8.58], "Sc88": [9.63, 4.0, 8.81], "Sc89": [10.09, -0.31, 5.8], "Sc90": [7.99, 7.82, 5.19], "Sc91": [4.67, 2.43, 9.55], "Sc92": [5.48, 7.33, 7.62], "Sc93": [4.44, 4.57, 6.56], "Sc94": [2.24, 11.23, 10.89], "Sc95": [7.3, 9.84, 7.71], "Sc96": [10.63, 2.53, 4.25], "Sc97": [6.94, 1.9, 6.86], "Sc98": [2.62, 2.8, 1.51], "Sc99": [7.62, 1.66, 3.51], "Sc100": [6.74, 3.82, 1.28], "Sc101": [9.84, 4.16, 1.33], "Sc102": [5.27, 9.84, 4.9], "Sc103": [-0.06, 5.33, 5.59], "Sc104": [-0.33, 1.41, 0.99], "Zr105": [7.39, 1.07, 10.39]}}, "gap_in_hse06_ev": 5.32, "gap_in_r2scan_ev": 4.04, "levels": [{"charges": "+1/0", "above_valence_edge_in_hse06_ev": 4.41, "below_conduction_edge_in_hse06_ev": 0.91, "above_valence_edge_in_r2scan_ev": 3.61}, {"charges": "0/−1", "above_valence_edge_in_hse06_ev": 4.77, "below_conduction_edge_in_hse06_ev": 0.55, "above_valence_edge_in_r2scan_ev": 3.94}], "vertical_levels": [{"from_charge": "0", "to_charge": "+1", "above_valence_edge_in_hse06_ev": 3.22, "below_conduction_edge_in_hse06_ev": 2.1}, {"from_charge": "−1", "to_charge": "0", "above_valence_edge_in_hse06_ev": 3.82, "below_conduction_edge_in_hse06_ev": 1.5}], "u_by_charge_in_hse06_ev": {"0": 0.36}, "states_in_hse06": [{"charge": "+1", "unpaired_electrons": 0, "lowest_of_the_charges_tried_at_fermi_levels": "below 4.41 eV", "formation_energy_in_r2scan_ev": -1.99, "correction_included_in_hse06_ev": 0.16, "bonds_of_the_added_Zr": "O at 2.04, O at 2.04, O at 2.05, O at 2.08, O at 2.17, O at 2.76 Å", "unpaired_electrons_tried_in_either_method": [0], "starts": {"HSE06": 1, "r²SCAN": 7}, "largest_force_ev_per_angstrom": 0.028}, {"charge": "0", "unpaired_electrons": 1, "carriers": "on or beside the defect", "lowest_of_the_charges_tried_at_fermi_levels": "above 4.41 eV and below 4.77 eV", "formation_energy_in_r2scan_ev": 1.62, "bonds_of_the_added_Zr": "O at 2.08, O at 2.10, O at 2.14, O at 2.15, O at 2.16 Å", "atoms_with_most_spin": [{"atom": "Zr105", "spin": 0.49}, {"atom": "Sc97", "spin": 0.12, "from_the_added_atom_angstrom": 3.5, "bonds": "O at 1.99, O at 2.08, O at 2.09, O at 2.11, O at 2.18 Å"}], "unpaired_electrons_tried_in_either_method": [1], "starts": {"HSE06": 1, "r²SCAN": 8}, "largest_force_ev_per_angstrom": 0.025, "relaxed_positions_of_atoms_that_moved_over_0.15_angstrom": {"O54": [5.51, 11.67, 9.3]}}, {"charge": "−1", "unpaired_electrons": 0, "carriers": "on or beside the defect", "lowest_of_the_charges_tried_at_fermi_levels": "above 4.77 eV", "formation_energy_in_r2scan_ev": 5.56, "correction_included_in_hse06_ev": -0.01, "bonds_of_the_added_Zr": "O at 2.05, O at 2.12, O at 2.15, O at 2.19, O at 2.27 Å", "other_minima": [{"uncorrected_energy_over_this_in_hse06_ev": 0.21, "unpaired_electrons": 2, "carriers": "some trapped elsewhere in the film"}], "unpaired_electrons_tried_in_either_method": [0, 2], "starts": {"HSE06": 2, "r²SCAN": 11}, "largest_force_ev_per_angstrom": 0.019, "relaxed_positions_of_atoms_that_moved_over_0.15_angstrom": {"O8": [9.31, 2.03, 10.32], "O15": [8.2, 3.73, 7.25], "O20": [8.7, 0.62, 6.89], "O54": [5.47, 11.69, 9.29], "Sc97": [7.09, 1.9, 6.98], "Zr105": [7.42, 1.25, 10.27]}}]}